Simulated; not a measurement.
{"formula": "SmCoB5O10", "space_group": "P2_1/c", "property": "magnetic ground state among collinear orders", "method": {"name": "r²SCAN+U (U = 2.3 eV on Co)", "program": "our DFT code", "known_error": "On oxides and halides with a U in our tests, it told rightly whether a magnet has a net moment or is an antiferromagnet in 158 of 184, missed measured ordered moments by 0.3 μB on average, and gave an order to 10 of 11 that really have none. Its competing phases and elements may have used any of our builds. Put on one zero, their energies agreed within 0.13 meV per atom in nine of ten, but about one magnetic run in fifty ended in another state."}, "notes": ["The moments are spins alone, and a site's is that within a sphere whose radius is about 0.4 of its atom's shortest bond.", "A label such as O9 counts that element's sites, in the structure's order.", "Sm is calculated as trivalent, with its 4f electrons held in the core, so their moment and levels are left out. Its PAW file is pslibrary's, regenerated with an added f projector that was set by agreement with VASP.", "Sm's empty 4f level may really lie below the conduction band, and narrow the gap.", "In our tests on oxides, the gap in r²SCAN with a U missed measured ones by 0.5 eV on average, and was about as often too wide as too narrow."], "caution": "Some of these results are doubtful; see the notes after them.", "structure": {"cell": {"a": 8.628, "b": 7.606, "c": 12.416, "beta": 130.79}, "sites": [["Sm", "4e", 0.0531, 0.1863, 0.2359], ["Co", "4e", 0.4709, 0.5912, 0.8727], ["B", "4e", 0.0903, 0.6727, 0.6074], ["B", "4e", 0.1545, 0.596, 0.0002], ["B", "4e", 0.2725, 0.0332, 0.0526], ["B", "4e", 0.3489, 0.5788, 0.2622], ["B", "4e", 0.4819, 0.1862, 0.913], ["O", "4e", 0.0273, 0.7243, 0.9857], ["O", "4e", 0.0894, 0.1077, 0.9147], ["O", "4e", 0.1161, 0.5449, 0.8814], ["O", "4e", 0.207, 0.716, 0.2368], ["O", "4e", 0.2273, 0.5232, 0.6442], ["O", "4e", 0.3159, 0.5342, 0.1321], ["O", "4e", 0.3185, 0.085, 0.8081], ["O", "4e", 0.3225, 0.6269, 0.5091], ["O", "4e", 0.428, 0.1526, 0.4288], ["O", "4e", 0.4463, 0.1506, 0.1312]], "relaxed_in": "r²SCAN+U (U = 2.3 eV on Co)", "starting_structure": "a measured one from the Crystallography Open Database"}, "values": {"magnetic_order_without_4f_moments": "ferromagnetic", "kind_of_order_is_decided_in_this_method": false, "net_moment_without_4f_moments_μB_per_formula_unit": 3.0, "magnetisation_without_4f_moments_T": 0.23, "site_moments_without_4f_moments_μB": {"Co": 2.63, "O9": 0.05}, "list_of_orders": [{"order": "spins opposed in none of the Co–Co pairs at 3.18 Å, none at 5.10 Å, all at 6.99 Å and all at 7.44 Å", "energy_meV_per_magnetic_atom": 0.0}, {"order": "parallel spins", "energy_meV_per_magnetic_atom": 0}, {"order": "spins opposed in none of the Co–Co pairs at 3.18 Å, half at 5.10 Å, half at 6.99 Å and all at 7.44 Å", "energy_meV_per_magnetic_atom": 0.0}, {"order": "spins opposed in none of the Co–Co pairs at 3.18 Å, all at 5.10 Å, none at 6.99 Å and all at 7.44 Å", "energy_meV_per_magnetic_atom": 0.0}, {"order": "spins opposed in all of the Co–Co pairs at 3.18 Å, half at 5.10 Å, half at 6.99 Å and none at 7.44 Å", "energy_meV_per_magnetic_atom": 2.0}]}, "ground_state": {"method": "r²SCAN+U", "program": "our DFT code", "energy_above_hull_meV_per_atom": 0}, "notes_on_the_results": {"notes": ["By their coarse meshes of k-points, the list's energies can be several meV off.", "The magnetic order is undecided, since the lowest states are too close to rank with confidence. One of them has opposed spins and no net moment, and the values are for another.", "This is the lowest state found from 15 collinear starts. The list's distances and energies, per Co, are from rougher runs with fewer k-points, on the structure relaxed from parallel spins. In the rougher runs, an opposed order at +2.0 meV per Co has a gap in r²SCAN+U that is 0.09 eV wider than parallel spins'. The list leaves out further states, from 0.0 up.", "The electrons with a U may settle in several states, and this is the lowest that a search found in this cell."]}}